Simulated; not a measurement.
{"material": "amorphous SiO₂/largely crystalline HfO₂ with an oxide layer of 75% Mo and 25% Gd", "family": "dipole layers between amorphous silica and largely crystalline hafnia", "design": {"dopant": "Mo", "codopant": "Gd", "share": 25}, "added_cations_1e14_per_cm2": {"Gd": 1.81, "Mo": 5.44}, "method": "Learned potentials made this structure. NEP89 quenched the two films, and PET-MAD relaxed them, and then, with every mass set to 25 u, melted the middle of the stack at 5000 K, held it at 3200 K for 4.5 ps, cooled it to 1400 K in 9 ps and then to 100 K, and relaxed it. r²SCAN in VASP at 420 eV (PAW, Γ point, dipole correction) then relaxed it for up to 12 steps, towards 0.12 eV/Å. Atoms tagged 0 stayed where the potentials put them, and those tagged 2 moved as one body. A threshold shift is the vacuum step of a blank, which is the same stack with a layer of HfO₂, less this stack's. The learned potential is poor for open 4f shells, so it melted Y in place of Gd, and only the DFT relaxation tells the two apart. There Gd is trivalent, with its 4f electrons held in the core, so their levels are left out of the gap. Our DFT code has no PAW file of Eu, Gd or Yb with 4f in the core, so VASP calculated these cells. The undoped ones are our DFT code's.", "check_against_measurements": {"summary": "This method missed its check against measured shifts twice. At first, against the stack with no layer, only three of La, Al, Y, Mg and Sc had the right sign, where four were asked. The blank was brought in after that, and Ti, Ta, Sr and three lanthanides were tried, the last with Y standing in for them in the melt. Differences between layers were then 0.32 V off (root mean square), where 0.25 was allowed and predicting no change gives 0.44. Against the blank, ten of the 11 shifts were too negative, and two of the three measured as positive weren't reproduced. The most negative shift was about twice the largest reported for it, and for the four new elements with negative measured shifts, differences were no better than predicting none. So the check supports a large change's direction, and not its size. Most measured doses are unknown, and two values are inferred from abstracts. The other elements, and the gap, thickness and energy, are unchecked.", "properties": {"threshold shift": {"bar": "missed, with differences between layers 0.32 V off, where 0.25 was allowed and predicting no change gives 0.44, and two of three measured positive shifts not reproduced", "least_change_taken_as_resolved": "0.75 V"}}}, "limits": "There is no silicon channel, gate metal or fixed charge, and the layer was put at the interface by hand. The potentials have no explicit long-range electrostatics. PET-MAD's energies favour large dipoles more than r²SCAN's do, so it probably exaggerates differences between layers. The slab's free faces can set its gap. The melt's height is fixed by an assumed volume for each oxide, which the added thickness mostly repeats.", "zero_of_the_shifts": "The blank only adds HfO₂ to HfO₂, which should shift nothing, yet its vacuum step lies 0.26 ± 0.05 V from that of the stack with no layer, for an unknown cause. So the zero of these shifts is unsure by about that much, and those from the blank were mostly more negative than the measured ones.", "cells": 127, "threshold_shift_V": {"mean": -0.372, "standard_error": 0.076}, "added_thickness_angstrom": {"mean": 4.042, "standard_error": 0.028}, "slab_gap_r2SCAN_plus_HSE06_opening_eV": {"mean": 3.17, "standard_error": 0.046}, "energy_per_cation_from_crystalline_oxide_eV": {"mean": -0.247, "standard_error": 0.038}, "single_cells_shifts_V": [0.49, -0.46, -1.1, -0.01, -1.6, 0.29, 0.7, -0.71, 0.58, -0.54, -1.83, 0.85, -1.07, -0.02, -0.62, -0.74, -1.45, -2.61, 0.51, -0.18, -1.44, 0.46, -0.83, -0.32, 0.16, 0.68, -0.29, -0.14, -0.11, -0.34, 0.32, -0.26, -0.58, -0.05, 0.71, -0.51, -0.3, -0.2, -0.3, 0.35, -0.55, -0.22, -0.1, -0.84, 0.35, 0.53, 1.62, 0.73, 1.17, 0.62, -0.58, -0.32, 0.62, -2.39, 0.45, -0.44, -0.9, -0.47, -1.88, -1.15, 0.84, 0.13, -0.39, -0.76, -2.54, -1.2, -0.24, -0.78, 0.09, 0.25, -3.1, 0.5, 0.13, 0.34, -0.14, -2.19, 1.31, 0.23, -2.56, -0.66, -1.37, -0.04, -1.55, -1.02, -0.37, -0.71, 1.06, 0.05, -1.03, -0.48, -0.05, 0.16, -0.79, -0.29, -0.37, -1.47, -0.21, -0.5, -2.05, -0.03, 0.03, -0.61, -0.27, 0.69, 0.02, -1.09, -1.75, -0.62, 0.15, -0.6, -1.23, -0.08, -0.21, 0.46, -0.05, -0.62, 0.17, -0.44, -0.37, -1.3, -1.13, -0.36, 1.35, -0.57, 0.45, -0.65, -0.54], "report": "Means over 127 cells, each ± its standard error. Learned potentials melted, quenched and relaxed them, and r²SCAN relaxed their middles further.\nLeft out: 1 because the gap was under 0.2 eV.\nThreshold shift from the blank: −0.37 ± 0.08 V. Single cells scatter by 0.86 V, with quartiles of −0.75, −0.30 and +0.16 V.\nThat is a dipole of −0.14 ± 0.03 D for each added cation, counted positive where the hafnia's side is positive.\nFrom the stack with no layer, the shift would be −0.11 ± 0.08 V. The check against measurements didn't settle which zero is better.\nFormal ionic charges on the same atoms, with no electronic screening, would give +0.69 ± 0.41 V from the blank.\nMeasured with Gd alone, in other stacks: about −0.35 V from a cap of unknown dose, though +0.11 V without the gate's silicon overlayer (Caraveo-Frescas et al., Applied Physics Letters, 2012).\nNo measured shift was compared for Mo.\nGd: effective coordination number 5.5, with Gd–O bonds of 2.29 Å. Of its oxygens, 22% also bind Si and 41% Hf. Its depths have a standard deviation of 2.0 Å.\nMo: effective coordination number 4.0, with Mo–O bonds of 1.80 Å. Of its oxygens, 14% also bind Si and 44% Hf. Its depths have a standard deviation of 1.8 Å.\nAgainst the stack with no layer, Si–O–Si bridges change by +1.1 ± 0.2 a cell, and oxygens on just one Si by −2.1 ± 0.3. Against the blank, whose HfO₂ itself opens about two bridges, they change by +3.1 ± 0.2 and −6.2 ± 0.4.\nCells with an O–O bond: 1.\nThickness added to the stack with no layer: +4.04 ± 0.03 Å. The melt was held 3.83 Å taller, by an assumed 52.8 Å³ for each added cation with its oxygen, so this thickness mostly repeats an input.\nGap of the whole slab: 3.17 ± 0.05 eV, against 5.09 in the blank. It is r²SCAN's mean of 2.14 eV, plus the 1.03 eV that HSE06 adds in 4 of the cells.\nIn r²SCAN the highest filled state lies 93% on O, with 44% in the two unmelted outer layers. In r²SCAN the lowest empty state lies 71% on Mo, 24% on O, with 1% in the two unmelted outer layers. A state's shares are of its weight inside VASP's PAW spheres, and another division would give other shares.\nEnergy to take in a cation from Gd₂O₃ (space group 206, relaxed in r²SCAN in VASP) and MoO₃ (space group 52, relaxed in r²SCAN in VASP): −0.25 ± 0.04 eV. It includes what the fast quench leaves in the glass.\nThe learned potential is poor for open 4f shells, so it melted Y in place of Gd, and only the DFT relaxation tells the two apart. The undoped ones are our DFT code's.\nr²SCAN's root mean square force on the melted atoms was 0.27 eV/Å before it relaxed them. The largest force left in a cell has a median of 0.24 eV/Å, and is at most 2.01.", "run_times": ["melt and quench of 2 cells with the learned potential PET-MAD, 64 runs (173 atoms): 2,677 to 6,083 s each on 4 vCPUs (AMD EPYC, Intel Xeon).", "r²SCAN relaxation in VASP, 128 runs (173 atoms): 1,698 to 10,120 s each on 16 vCPUs (AMD EPYC, Intel Xeon).", "HSE06 single point in VASP, 4 runs (173 atoms): 1,449 to 2,208 s each on 16 vCPUs (AMD EPYC, Intel Xeon)."]}